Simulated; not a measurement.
{"property": "migration barrier of a dopant or an impurity", "host": "ZnTe", "host_structure": "zinc-blende", "guest": "Au", "defect": "interstitial Au", "charge": -1, "unpaired_electrons": 0, "choice_of_charge": "A rough first look in r²SCAN tried the charges +3, +1, 0 and −1, and set aside +3, for which it had no lowest form that held its carriers. This one was taken as the lowest of the rest over part of the gap. It needn't be the stable one at a given Fermi level.", "definition": "The highest point of the lowest path that was found on which the guest can travel without end in at least one direction, counted from the defect's lowest form (a form is a relaxed local minimum), at a fixed charge and spin. As for diffusion in equilibrium, the path needn't pass through that form, though a guest that starts there has to get out of it first. The guest may take a host atom's site while that atom stays beside it (within 3.3 Å for the lowest form, unless the path has a lower one, and about 4.7 Å on the way, or 0.3 Å more in the larger cell). It leaves out the energy to form the defect, and any trapping at others.", "method": "Plane-wave PAW DFT in our DFT code, on the host's r²SCAN lattice, with the supercell fixed and all atoms free. Forms were relaxed from many starts and joined by climbing-image elastic bands, in r²SCAN at 420 eV, in 64 sites with 2×2×2 k-points. The search then went on from its low forms and hops in 128 sites with one mean-value k-point. In all it took 56 relaxations and 27 bands in r²SCAN. r²SCAN's barrier is from single points on the deciding structures, at 520 eV with 2×2×2 k-points. HSE06's adds to each of those the change from r²SCAN to HSE06 in the 64-site cell, where both relaxed the forms and the bands. HSE06 had no search of its own. The barrier has no spin polarisation. Single points at 420 eV, with the searches' k-points, then tested the lowest form and the highest saddle against r²SCAN's triplet and, if that lay under 2.5 eV above, against a start with opposite spins. Warnings about magnetism can come from those. A charged cell has a uniform background, and no correction, which would nearly cancel in a barrier. There is no zero-point, thermal, spin–orbit or added dispersion term.", "known_errors": "Against measured barriers of interstitials, r²SCAN missed 13 in covalent semiconductors, mostly silicon, by 0.11 eV on average (at worst 0.75 too low); 5 of H, Li and He in TiO₂, SnO₂ and In₂O₃ by 0.42 eV on average (at worst 1.15 too low); and 10 loosely measured ones, most in nitrides, by 0.43 eV on average (at worst 1.15 too low). HSE06 did about as well. None was of a halogen or in HfO₂, ZrO₂ or Al₂O₃, and a measured barrier can include trapping or be along a harder direction. The search can miss a lower form or path. A second one, with other random starts and twice the effort, moved 3 of 97 barriers by over 0.1 eV. VASP, on the same structures, came within 0.02 eV of 18 r²SCAN barriers of closed-shell defects in hosts with a gap, on average, and 0.11 at worst.", "migration_barrier_eV": {"r2SCAN": 0.55, "HSE06": 0.49}, "r2SCAN_barrier_is_for_travel": "in all three dimensions", "directions": {"about": "These are r²SCAN's as relaxed, and those by extent count from form A. Directions and planes are in the conventional cell, and stand for their equivalents, which together may span more dimensions than one path does. All but the lowest had a lighter search, and so are upper bounds.", "r2SCAN_barriers_by_extent_of_travel_eV": {"in all three dimensions": 0.57}}, "path": {"about": "Structures and energies here are r²SCAN's as relaxed, before the final single points, and energies count from form A. A letter stands for all of a form's copies by symmetry, and a hop may be taken either way. Up to five of the lowest forms are listed, with those on the path. Other atoms than those named may lie well off their sites.", "forms": {"A": {"r2SCAN_energy_eV": 0.0, "is": "Au between the sites. Nearest to the guest are 4 Zn at 2.56 to 2.57 Å and 1 Te at 3.12 Å."}, "B": {"r2SCAN_energy_eV": 0.27, "is": "Au on a site of Zn, with a displaced Zn atom 2.6 Å from it. Nearest to the guest are 1 Zn at 2.61 Å and 4 Te at 2.64 to 2.84 Å."}, "C": {"r2SCAN_energy_eV": 0.89, "is": "Au on a site of Zn, with a displaced Zn atom 2.7 Å from it. Nearest to the guest are 1 Zn at 2.70 Å and 4 Te at 2.73 to 2.78 Å."}}, "hops": [{"hop": 1, "between": ["A", "A"], "largest_moves": "Au by 4.5 Å", "r2SCAN_energies_along_it_eV": [0.0, 0.05, 0.31, 0.55, 0.57, 0.52, 0.48, 0.36, 0.25, 0.03, 0.01], "is_the_highest": true}], "a_sequence_of_hops_that_repeats": [1], "at_the_highest_saddle": "Nearest to the guest are 3 Zn at 2.62 to 2.77 Å, 4 Te at 2.95 to 3.01 Å, 1 Zn at 3.01 Å and 2 Zn at 3.27 Å."}, "r2SCAN_as_relaxed_by_sites_in_the_supercell_eV": {"64": 0.55, "128": 0.57, "64, for the larger cell's form and saddle": 0.55}, "structures": {"about": "The cells are the host's r²SCAN ones. The atoms are those within 4.5 Å of the guest, in Å from it, as r²SCAN relaxed them. The saddle needn't lie beside the lowest form.", "space_group": "F-43m (216)", "conventional_cell_ang": [[6.114, 0.0, 0.0], [0.0, 6.114, 0.0], [0.0, 0.0, 6.114]], "supercell_ang": [[0.0, 12.227, 12.227], [12.227, 0.0, 12.227], [12.227, 12.227, 0.0]], "lowest_form": ["Au 0.00 0.00 0.00", "Zn 1.54 -1.45 1.44", "Zn 1.57 1.43 -1.43", "Zn -1.39 -1.55 -1.51", "Zn -1.39 1.50 1.54", "Te -3.12 -0.02 0.02", "Te 0.10 3.22 0.04", "Te 0.10 -0.05 -3.22", "Te 0.10 0.01 3.26", "Te 0.10 -3.26 -0.01", "Te 3.35 -0.02 0.01"], "highest_saddle": ["Au 0.00 0.00 0.00", "Zn 0.16 2.60 -0.20", "Zn 0.16 -0.20 2.60", "Zn -2.75 -0.25 -0.25", "Te -1.60 -2.00 1.45", "Te -1.60 1.45 -2.00", "Te 1.96 1.59 1.59", "Te 1.64 -1.79 -1.79", "Zn 3.01 -0.13 -0.13", "Zn 0.06 -3.26 -0.19", "Zn 0.06 -0.19 -3.26"]}, "warnings_in_any_run_including_those_set_aside": {"cutoff_below_recommended": "The cutoff of 420 eV is below the recommended 500 eV.", "lost_moment": "An atom or the cell lost its initial magnetic moment.", "neb_end_point": "The last end point is at least 0.629 eV higher than another geometry on the same side of the energy maximum, so the barrier from this end point is underestimated."}, "run_times": ["a first look at one charge, with several r²SCAN relaxations side by side, in our DFT code (65 atoms): 2,151 s on 16 vCPUs (AMD EPYC).", "a stretch of the search, which is many r²SCAN relaxations and elastic bands, in our DFT code, 4 runs (65 to 129 atoms): 2,146 to 6,708 s each on 16 vCPUs (AMD EPYC).", "r²SCAN single point, in our DFT code, 2 runs (65 atoms): 80 to 85 s each on 16 vCPUs (AMD EPYC).", "r²SCAN single point, at the higher cutoff and on the finer mesh, in our DFT code, 2 runs (129 atoms): 191 to 259 s each on 16 vCPUs (AMD EPYC).", "relaxations in r²SCAN and then in HSE06, in our DFT code (65 atoms): 481 s on 16 vCPUs (AMD EPYC).", "elastic bands in r²SCAN and then in HSE06, with their ends' relaxations, in our DFT code (65 atoms): 1,362 s on 32 vCPUs (AMD EPYC).", "HSE06 single point, in our DFT code (65 atoms): 352 s on 16 vCPUs (AMD EPYC).", "r²SCAN single points that test a closed shell against spin-polarised states, in our DFT code (129 atoms): 529 s on 16 vCPUs (AMD EPYC).", "r²SCAN and HSE06 single points that test a closed shell against spin-polarised states, in our DFT code, 2 runs (65 atoms): 2,062 to 2,101 s each on 16 vCPUs (AMD EPYC)."]}